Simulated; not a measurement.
{"material": "amorphous Ge₃₃As₂₇Te₂₂Se₁₈", "family": "selector and phase-change alloys", "design": {"base": "Ge", "second": "Se", "second_percent": 18, "third": "Te", "third_percent": 22, "fourth": "As", "fourth_percent": 27}, "nominal_atomic_percent": {"As": 27.0, "Ge": 33.0, "Se": 18.0, "Te": 22.0}, "method": "One cell of this glass, which learned potentials quenched from the melt and DFT then relaxed. One cell's values scatter about the glass's. The melts were cooled under a load, which was chosen to bring six trial glasses near their measured densities. So fast a quench leaves more disorder than a real glass has, and the composition may really crystallise or unmix. VASP then calculated the cells in r²SCAN+rVV10 at one k-point, without spin. A cell counts as relaxed if no force is over 0.15 eV/Å. A learned potential proposes how the ions follow a strain or a field, and directions in which it slides are pinned. That can leave one cell's modulus a fifth too high. The moduli are Voigt's averages, an upper bound. Neighbours are counted within 0.4 Å of the sum of their covalent radii but not across four-membered rings, and their means are over the atoms. The mean bond length averages each kind of bond's median. The formation energy is from the elements' crystals and molecules, whose runs had their own cutoff and k-meshes, with no correction. The electrons' responses are plain r²SCAN's. The spectrum is of independent electrons on a finer mesh, with the empty bands raised by HSE06's shift. Tauc's line is fitted where α is 100,000 to 400,000 per cm. The index is at 1550 nm, from that spectrum alone. The index leaves out the defects' absorption, below the Tauc gap or under 0.25 eV in r²SCAN. A nearly gapless cell's index can be a fifth from the others'.", "check_against_measurements": {"summary": "Against measurements on chalcogenide films and glasses, this method's mean error, and its root-mean-square error in a change, were: density 3% low and 4% (32 cases, and 1 with no value); Young's modulus 14% low and 20% (32 cases); index 7% high and 11% (18 cases); dielectric constant κ 4% high and 24% (8 cases, and 2 with no value); Tauc gap 22% low and 29% (27 cases). Over amorphous materials of all sorts, they were 1% high and 2% for 50 bond lengths, and 1% high and 13% for 53 coordination numbers. Between like materials the Tauc gap did no better than predicting no change. There were too few cases to judge dielectric constant κ. No formation energy or thermal conductivity was compared.", "properties": {"density": {"bar": "met", "least_change_taken_as_resolved": "10%"}, "Young's modulus": {"bar": "missed, with an error in a change of 20%, against a bar of 13% and 44% for predicting no change", "least_change_taken_as_resolved": "22%"}, "refractive index": {"bar": "missed, with an error in a change of 11%, against a bar of 3.5% and 22% for predicting no change", "least_change_taken_as_resolved": "13%"}, "mean bond length": {"bar": "missed, with an error in a change of 2.7% among films, against a bar of 2% and 22% for predicting no change", "least_change_taken_as_resolved": "4%"}, "mean coordination number": {"bar": "missed, with an error in a change of 13% (15% among films), against a bar of 10% and 69% for predicting no change", "least_change_taken_as_resolved": "17%"}}, "failed": {"Tauc gap, between like materials": "an error in a change of 29%, against a bar of 9% and 24% for predicting no change"}}, "atoms_in_the_cell": {"As": 28, "Ge": 33, "Se": 18, "Te": 22}, "density_g_per_cm3": 5.045, "youngs_modulus_gpa": 28.387, "mean_coordination": 2.911, "mean_bond_length_angstrom": 2.529, "formation_energy_ev_per_atom": 0.015, "static_dielectric_constant": 21.407, "refractive_index": 4.218, "tauc_gap_ev": 0.565, "bulk_modulus_gpa": 23.649, "shear_modulus_gpa": 10.919, "electronic_dielectric_constant": 14.261, "hse06_gap_between_levels_at_gamma_ev": 0.755, "failures": [], "structure_from_the_learned_potential": {"cubic_cell_side_angstrom": 14.118, "positions_angstrom": {"As": [[8.317, 3.706, 3.582], [4.527, 6.296, 13.45], [7.473, 13.561, 4.352], [9.205, 0.36, 12.376], [1.092, 2.521, 10.593], [6.716, 5.303, 2.499], [13.066, 1.838, 3.389], [14.047, 13.164, 1.082], [12.298, 0.854, 1.261], [11.272, 4.137, 13.889], [11.796, 5.06, 11.637], [5.952, 0.55, 9.916], [11.054, 2.978, 10.523], [6.544, 5.718, 6.098], [6.131, 13.054, 7.972], [11.52, 1.065, 12.04], [12.669, 11.337, 2.049], [4.413, 3.88, 10.871], [6.83, 7.189, 8.02], [10.181, 5.32, 3.375], [4.907, 3.178, 0.97], [4.3, 6.716, 5.818], [2.215, 1.461, 8.594], [13.077, 2.203, 9.362], [2.013, 6.771, 2.489], [13.274, 5.071, 0.892], [3.644, 5.706, 9.376], [7.956, 2.004, 9.827]], "Ge": [[1.3, 10.724, 5.134], [8.099, 2.113, 7.297], [9.012, 6.198, 8.619], [12.372, 4.188, 3.006], [11.312, 9.469, 9.254], [9.888, 5.767, 0.943], [12.144, 14.054, 9.899], [5.538, 0.371, 5.904], [10.987, 13.134, 2.182], [7.336, 11.205, 3.811], [3.863, 12.066, 8.348], [12.365, 10.304, 12.721], [8.113, 8.937, 6.566], [2.24, 12.555, 6.54], [2.294, 5.529, 0.139], [4.487, 2.293, 9.041], [3.194, 6.979, 11.45], [8.292, 2.638, 13.201], [4.09, 11.539, 11.88], [4.157, 9.213, 10.96], [10.014, 13.165, 4.606], [6.837, 0.337, 2.132], [3.666, 8.608, 2.403], [5.351, 8.235, 4.207], [1.426, 4.593, 9.255], [5.906, 12.543, 0.633], [0.107, 7.254, 4.174], [9.955, 12.382, 7.093], [8.026, 11.045, 8.128], [13.758, 12.221, 9.072], [13.057, 3.664, 7.2], [12.685, 7.512, 1.084], [7.88, 9.685, 12.525]], "Se": [[5.756, 10.272, 5.432], [13.129, 9.031, 10.653], [12.041, 11.093, 7.576], [10.519, 7.949, 0.223], [7.609, 5.663, 0.315], [12.24, 8.173, 3.349], [13.575, 5.723, 8.614], [2.931, 12.942, 10.349], [5.055, 1.743, 2.905], [10.196, 0.24, 8.433], [9.527, 10.506, 4.193], [6.379, 8.342, 11.097], [13.752, 5.016, 4.793], [4.328, 8.593, 0.096], [1.658, 3.311, 7.108], [6.558, 10.439, 1.714], [0.215, 13.688, 7.14], [3.283, 13.971, 4.991]], "Te": [[2.275, 2.996, 0.674], [9.692, 6.608, 11.145], [10.741, 7.784, 7.348], [8.93, 1.943, 1.714], [7.827, 7.472, 3.754], [0.82, 6.126, 12.163], [3.301, 5.062, 3.971], [5.535, 3.254, 6.797], [6.651, 12.127, 12.149], [3.267, 12.447, 0.003], [2.531, 10.878, 2.855], [0.253, 9.173, 0.064], [3.731, 9.483, 8.427], [5.798, 1.543, 13.227], [9.473, 12.572, 0.126], [9.474, 10.88, 10.473], [13.315, 12.2, 4.457], [0.846, 8.46, 6.334], [6.972, 4.372, 10.626], [14.009, 12.531, 12.632], [11.211, 1.525, 5.204], [9.797, 4.195, 7.12]]}}, "structure_relaxed_by_dft": {"cubic_cell_side_angstrom": 14.213, "positions_angstrom": {"As": [[8.386, 3.78, 3.516], [4.308, 6.229, 13.713], [7.472, 13.682, 4.391], [9.269, 0.495, 12.265], [1.083, 2.48, 10.633], [6.719, 5.346, 2.429], [13.07, 1.855, 3.4], [14.083, 13.312, 1.179], [12.297, 0.899, 1.264], [11.228, 4.111, 13.854], [11.891, 5.038, 11.649], [6.055, 0.471, 10.022], [11.2, 3.01, 10.398], [6.586, 5.835, 6.324], [6.149, 13.028, 8.088], [11.627, 1.139, 11.998], [12.693, 11.441, 2.053], [4.483, 3.827, 11.082], [6.955, 7.263, 8.264], [10.257, 5.369, 3.251], [4.88, 3.246, 0.931], [4.333, 6.848, 6.173], [2.28, 1.415, 8.687], [13.251, 2.181, 9.293], [2.28, 6.577, 2.739], [13.315, 4.942, 0.706], [3.625, 5.633, 9.577], [8.042, 1.939, 9.816]], "Ge": [[1.242, 10.749, 5.163], [8.127, 2.168, 7.278], [9.17, 6.254, 8.67], [12.45, 4.212, 2.903], [11.28, 9.739, 9.269], [9.958, 5.848, 0.839], [12.272, 14.158, 9.857], [5.626, 0.35, 6.073], [10.978, 13.242, 2.148], [7.348, 11.286, 3.95], [3.853, 12.048, 8.498], [12.569, 10.418, 12.804], [8.134, 8.997, 6.673], [2.342, 12.549, 6.567], [1.917, 5.711, 0.237], [4.523, 2.258, 9.204], [3.202, 6.985, 11.633], [8.287, 2.772, 13.168], [4.073, 11.628, 12.12], [4.177, 9.251, 11.247], [10.035, 13.364, 4.579], [6.823, 0.382, 2.168], [3.677, 8.564, 2.57], [5.296, 8.294, 4.417], [1.284, 4.834, 9.869], [5.772, 12.665, 0.832], [0.291, 7.197, 4.118], [9.941, 12.591, 7.048], [8.073, 11.184, 8.133], [13.846, 12.276, 8.963], [13.621, 3.346, 7.025], [12.928, 7.45, 0.888], [8.03, 9.833, 12.637]], "Se": [[5.783, 10.352, 5.586], [13.138, 9.305, 10.602], [12.0, 11.257, 7.482], [10.724, 8.018, 0.175], [7.659, 5.897, 0.295], [12.612, 8.189, 3.153], [13.825, 5.475, 8.32], [3.008, 13.029, 10.492], [5.019, 1.771, 2.879], [10.291, 0.288, 8.447], [9.551, 10.591, 4.242], [6.458, 8.51, 11.326], [13.767, 5.028, 4.741], [4.65, 8.457, 0.382], [1.898, 2.934, 6.897], [6.553, 10.6, 1.818], [0.331, 13.777, 7.094], [3.567, 13.777, 4.969]], "Te": [[2.299, 3.081, 0.55], [9.774, 6.555, 11.209], [10.817, 7.924, 7.436], [8.934, 1.95, 1.662], [7.719, 7.514, 3.78], [0.632, 6.437, 11.847], [3.48, 5.051, 4.456], [5.614, 3.353, 6.998], [6.641, 12.238, 12.544], [3.165, 12.753, 0.058], [2.295, 10.74, 2.815], [0.401, 9.117, 14.035], [3.567, 9.494, 8.718], [5.823, 1.592, 13.291], [9.624, 12.761, 14.146], [9.47, 11.2, 10.505], [13.407, 12.35, 4.434], [0.822, 8.462, 6.334], [7.045, 4.32, 10.749], [14.206, 12.723, 12.817], [11.155, 1.567, 5.164], [9.791, 4.269, 7.104]]}}, "run_times": ["melt and quench on a learned NEP in LAMMPS, and an anneal on PET-MAD-S 1.6, 6 runs (96 to 101 atoms): 998 to 1,071 s each on 4 vCPUs (AMD EPYC).", "r²SCAN+rVV10 relaxation in VASP, 6 runs (96 to 101 atoms): 280 to 1,519 s each on 16 vCPUs (AMD EPYC, Intel Xeon).", "r²SCAN response to a field in VASP, 3 runs (96 to 101 atoms): 1,655 to 2,919 s each on 16 vCPUs (AMD EPYC, Intel Xeon).", "r²SCAN+rVV10 force constants in VASP, 2 runs (96 to 101 atoms): 403 to 632 s each on 16 vCPUs (Intel Xeon).", "r²SCAN+rVV10 elastic constants in VASP, 6 runs (96 to 101 atoms): 603 to 1,256 s each on 16 vCPUs (AMD EPYC, Intel Xeon).", "HSE06 levels in VASP, 4 runs (96 to 101 atoms): 140 to 245 s each on 16 vCPUs (AMD EPYC, Intel Xeon).", "r²SCAN optical spectrum in VASP, 4 runs (96 to 101 atoms): 354 to 588 s each on 16 vCPUs (AMD EPYC, Intel Xeon).", "r²SCAN+rVV10 force constants in VASP, with no result: 306 s on 16 vCPUs (AMD EPYC).", "r²SCAN response to a field in VASP, with no result: 88 s on 16 vCPUs (AMD EPYC)."]}